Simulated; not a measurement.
{"material": "amorphous SiO₂/largely crystalline HfO₂ with an oxide layer of 75% U and 25% B", "family": "dipole layers between amorphous silica and largely crystalline hafnia", "design": {"dopant": "U", "codopant": "B", "share": 25}, "added_cations_1e14_per_cm2": {"B": 1.81, "U": 5.44}, "method": "Learned potentials made this structure. NEP89 quenched the two films, and PET-MAD relaxed them, and then, with every mass set to 25 u, melted the middle of the stack at 5000 K, held it at 3200 K for 4.5 ps, cooled it to 1400 K in 9 ps and then to 100 K, and relaxed it. r²SCAN at 500 eV (PAW, Γ point, dipole correction) then relaxed it for up to 12 steps, towards 0.12 eV/Å. Atoms tagged 0 stayed where the potentials put them, and those tagged 2 moved as one body. The undoped stacks' and crystalline oxides' values were calculated beforehand in the DFT code, with the same PAW files. A threshold shift is the vacuum step of a blank, which is the same stack with a layer of HfO₂, less this stack's.", "check_against_measurements": "This method missed its check: for six elements, differences between mean shifts were 0.32 V off, where 0.25 was allowed and predicting no change gives 0.44. That supports a large change's direction, and not its size. The other quantities are unchecked. No measured shift was compared for B. No measured shift was compared for U.", "limits": "There is no silicon channel, gate metal or fixed charge, and the layer was put at the interface by hand. The potentials have no explicit long-range electrostatics. PET-MAD's energies favour large dipoles more than r²SCAN's do, so it probably exaggerates differences between layers. The slab's free faces can set its gap. The melt's height is fixed by an assumed volume for each oxide, which the added thickness mostly repeats.", "note": "This is one small glass. Its step scatters from glass to glass by 0.6 to 1.2 V, depending on the layer, so only the mean of many is a prediction. A state's shares are as the DFT code divides it among the atoms, and another division would give other shares.", "zero_of_the_shifts": "The blank only adds HfO₂ to HfO₂, which should shift nothing, yet its vacuum step lies 0.26 ± 0.05 V from that of the stack with no layer, for an unknown cause. So the zero of these shifts is unsure by about that much, and those from the blank were mostly more negative than the measured ones.", "threshold_shift_of_all_cells_V": {"mean": -0.336, "standard_error": 0.064, "cells": 117, "mean_from_the_stack_with_no_layer": -0.076}, "r2SCAN": {"vacuum_step_hafnia_less_silica_eV": -1.804, "slab_gap_eV": 1.588, "highest_filled_state_shares": {"Si": 0.0, "O": 0.92, "Hf": 0.04, "U": 0.04, "B": 0.01}, "lowest_empty_state_shares": {"Si": 0.0, "O": 0.11, "Hf": 0.01, "U": 0.88, "B": 0.0}, "threshold_shift_V": -0.129, "largest_force_left_eV_per_angstrom": 0.116, "dopants": {"B": {"effective_coordination_number": 2.97, "oxygen_bond_angstrom": 1.367, "share_of_its_oxygens_on_Si": 0.17, "share_of_its_oxygens_on_Hf": 0.83}, "U": {"effective_coordination_number": 3.78, "oxygen_bond_angstrom": 1.97, "share_of_its_oxygens_on_Si": 0.17, "share_of_its_oxygens_on_Hf": 0.61}}, "Si_O_Si_bridges": 44, "oxygens_on_one_Si": 8, "O_O_bonds": 0}, "structure_from_the_learned_potentials": {"cell_angstrom": [10.5, 10.5, 30.0], "elements": "Si O O O O Si Si O O O Si O Si O O Si Si O Si Si O O O O O O O Si O O Si O O O O O O O Si O Si Si O O Si O Si O O O O Si O O O O Si O O O Si O O Si O O Si O O Si Si Si O Hf Hf O O O O O O O O Hf O Hf O O O O O Hf O Hf O Hf O O O O O Hf Hf O O Hf Hf O O O O O Hf Hf O O O O Hf Hf O O O O Hf Hf O O O O Hf Hf O O Hf Hf O Hf Hf O O O Hf O O O O O U O O O U O U U U U O O O O O O O O O O B O B O O", "tags": "00000101101101110010101010110010110000110110010101101101111000011010010022122212111111222121212112212111221211122211112212211211122222211221221111111111111111111111111111111", "positions_angstrom": [[2.89, 8.423, 5.791], [7.888, 6.806, 6.14], [8.286, 2.009, 7.118], [9.665, 8.575, 5.643], [4.387, 8.602, 5.216], [7.172, 3.952, 13.645], [6.776, 9.222, 8.673], [4.35, 3.925, 9.332], [1.241, 6.268, 14.52], [8.072, 8.752, 7.809], [0.145, 10.22, 12.593], [0.58, 4.654, 12.616], [1.938, 3.24, 6.858], [7.101, 10.455, 9.614], [9.68, 6.732, 12.866], [8.441, 5.888, 9.819], [1.843, 8.073, 8.332], [3.144, 2.26, 6.379], [8.789, 7.728, 11.934], [1.388, 6.0, 6.333], [5.868, 2.044, 10.53], [4.971, 0.527, 5.626], [2.691, 8.043, 15.311], [1.742, 9.541, 5.434], [9.206, 4.826, 10.69], [8.966, 5.626, 8.328], [8.951, 7.351, 10.35], [9.844, 3.944, 11.846], [0.643, 9.047, 7.791], [0.4, 2.81, 6.554], [10.101, 1.525, 10.236], [2.182, 4.626, 6.096], [4.485, 6.869, 11.221], [7.128, 0.564, 12.325], [7.006, 9.18, 5.381], [5.868, 2.868, 6.07], [1.496, 6.551, 7.865], [10.315, 5.756, 6.036], [2.857, 6.812, 10.877], [6.84, 5.796, 10.177], [8.16, 8.385, 6.215], [7.141, 1.043, 10.81], [9.494, 9.121, 12.2], [10.125, 0.452, 6.164], [8.85, 5.644, 6.704], [0.167, 2.835, 10.999], [0.329, 9.528, 6.254], [2.349, 8.002, 9.863], [4.987, 1.571, 8.13], [8.52, 1.789, 10.461], [1.89, 6.978, 12.169], [9.874, 1.693, 7.135], [0.315, 0.354, 11.086], [6.102, 8.165, 9.676], [2.157, 7.042, 5.356], [7.107, 7.534, 12.112], [6.07, 7.077, 10.844], [2.459, 5.382, 10.257], [1.114, 3.481, 15.465], [5.635, 9.435, 7.546], [4.702, 1.822, 6.537], [6.578, 3.609, 8.432], [3.113, 8.473, 7.408], [0.724, 6.208, 13.006], [8.604, 3.649, 12.865], [1.97, 3.516, 8.443], [2.808, 3.873, 9.81], [10.328, 1.296, 8.62], [8.047, 4.34, 6.24], [5.427, 2.764, 9.156], [7.188, 3.207, 6.962], [5.518, 9.542, 5.933], [3.517, 2.075, 22.956], [0.016, 0.605, 24.349], [9.255, 3.956, 18.755], [7.012, 2.074, 22.961], [5.261, 4.562, 24.726], [5.267, 7.003, 24.777], [8.428, 10.341, 16.516], [5.268, 9.812, 24.722], [8.744, 8.347, 18.524], [1.366, 7.974, 17.989], [10.047, 5.888, 19.185], [3.808, 7.926, 17.111], [3.053, 4.506, 18.489], [1.04, 1.723, 19.11], [0.013, 4.602, 22.769], [0.011, 7.326, 22.964], [0.021, 9.854, 22.765], [2.391, 1.815, 17.469], [1.769, 9.809, 24.72], [3.192, 4.128, 20.387], [3.514, 4.603, 22.771], [7.237, 8.427, 20.264], [0.014, 2.077, 22.963], [6.776, 4.862, 20.592], [8.28, 4.967, 17.028], [3.514, 7.324, 22.966], [8.762, 4.562, 24.725], [7.328, 2.98, 14.973], [7.018, 7.322, 22.958], [1.465, 5.94, 18.34], [8.466, 0.771, 18.349], [8.889, 7.734, 21.188], [1.768, 1.75, 24.773], [3.517, 0.604, 24.348], [6.49, 7.413, 14.669], [8.76, 7.006, 24.784], [3.409, 7.089, 19.0], [7.707, 8.971, 14.273], [7.062, 3.818, 18.952], [3.52, 9.848, 22.766], [7.015, 5.856, 24.353], [8.763, 3.192, 23.251], [1.705, 8.331, 21.128], [4.658, 9.264, 18.668], [1.663, 5.593, 20.535], [0.28, 9.087, 15.584], [7.013, 0.607, 24.352], [8.764, 8.442, 23.249], [1.868, 2.745, 20.822], [1.762, 4.558, 24.725], [8.768, 9.815, 24.717], [6.599, 6.595, 19.791], [6.862, 3.321, 16.917], [1.764, 8.44, 23.249], [10.263, 6.298, 16.798], [4.896, 8.553, 13.976], [3.46, 3.937, 13.851], [5.262, 1.755, 24.779], [5.263, 3.194, 23.251], [5.267, 8.44, 23.25], [1.758, 7.001, 24.779], [7.015, 9.852, 22.768], [0.01, 5.854, 24.354], [3.417, 9.84, 14.24], [10.425, 0.156, 18.303], [1.765, 3.192, 23.249], [3.511, 5.854, 24.356], [0.673, 3.647, 18.283], [8.762, 1.755, 24.778], [7.015, 4.6, 22.77], [10.223, 6.054, 21.117], [5.122, 3.874, 21.091], [2.867, 2.849, 11.061], [5.424, 7.24, 16.364], [3.852, 10.002, 16.43], [3.239, 1.512, 14.715], [7.789, 0.462, 14.405], [4.637, 3.295, 16.503], [9.571, 2.112, 19.665], [6.843, 5.482, 14.072], [9.911, 8.643, 17.072], [5.913, 3.308, 12.852], [3.346, 8.807, 20.236], [4.303, 0.861, 17.941], [2.781, 3.44, 16.035], [3.99, 2.368, 12.865], [6.31, 1.442, 17.522], [8.639, 2.519, 17.319], [4.11, 0.496, 12.531], [5.285, 8.518, 21.126], [8.268, 7.132, 15.948], [4.356, 2.098, 19.306], [8.816, 4.533, 20.877], [7.304, 10.279, 19.613], [6.01, 0.532, 14.835], [2.604, 6.033, 16.44], [2.131, 6.805, 15.361], [2.599, 0.117, 19.476], [8.914, 6.085, 16.54], [1.584, 9.857, 13.228], [9.717, 0.628, 13.664]]}, "structure_after_r2SCAN": {"cell_angstrom": [10.5, 10.5, 30.0], "elements": "Si O O O O Si Si O O O Si O Si O O Si Si O Si Si O O O O O O O Si O O Si O O O O O O O Si O Si Si O O Si O Si O O O O Si O O O O Si O O O Si O O Si O O Si O O Si Si Si O Hf Hf O O O O O O O O Hf O Hf O O O O O Hf O Hf O Hf O O O O O Hf Hf O O Hf Hf O O O O O Hf Hf O O O O Hf Hf O O O O Hf Hf O O O O Hf Hf O O Hf Hf O Hf Hf O O O Hf O O O O O U O O O U O U U U U O O O O O O O O O O B O B O O", "tags": "00000101101101110010101010110010110000110110010101101101111000011010010022122212111111222121212112212111221211122211112212211211122222211221221111111111111111111111111111111", "positions_angstrom": [[2.89, 8.423, 5.791], [7.888, 6.806, 6.14], [8.286, 2.009, 7.118], [9.665, 8.575, 5.643], [4.387, 8.602, 5.216], [7.009, 3.94, 13.521], [6.776, 9.222, 8.673], [4.331, 3.915, 9.356], [1.012, 6.32, 14.493], [8.072, 8.752, 7.809], [0.001, 10.237, 12.596], [0.435, 4.647, 12.638], [1.938, 3.24, 6.858], [7.148, 10.45, 9.593], [9.569, 6.766, 12.795], [8.372, 5.913, 9.784], [1.843, 8.073, 8.332], [3.144, 2.26, 6.379], [8.678, 7.759, 11.878], [1.388, 6.0, 6.333], [5.849, 2.031, 10.505], [4.971, 0.527, 5.626], [2.506, 8.061, 15.28], [1.742, 9.541, 5.434], [9.124, 4.875, 10.691], [8.966, 5.626, 8.328], [8.845, 7.394, 10.3], [9.732, 3.941, 11.814], [0.643, 9.047, 7.791], [0.4, 2.81, 6.554], [10.067, 1.542, 10.22], [2.182, 4.626, 6.096], [4.416, 6.853, 11.2], [7.059, 0.537, 12.271], [7.006, 9.18, 5.381], [5.868, 2.868, 6.07], [1.496, 6.551, 7.865], [10.315, 5.756, 6.036], [2.789, 6.802, 10.871], [6.766, 5.812, 10.122], [8.16, 8.385, 6.215], [7.115, 1.048, 10.761], [9.345, 9.164, 12.16], [10.125, 0.452, 6.164], [8.85, 5.644, 6.704], [0.11, 2.878, 10.957], [0.329, 9.528, 6.254], [2.306, 8.009, 9.876], [4.987, 1.571, 8.13], [8.49, 1.816, 10.463], [1.81, 6.941, 12.162], [9.874, 1.693, 7.135], [0.251, 0.386, 11.112], [6.047, 8.202, 9.679], [2.157, 7.042, 5.356], [7.007, 7.526, 12.091], [5.987, 7.078, 10.801], [2.408, 5.378, 10.244], [0.88, 3.505, 15.512], [5.635, 9.435, 7.546], [4.702, 1.822, 6.537], [6.578, 3.609, 8.432], [3.113, 8.473, 7.408], [0.592, 6.212, 12.961], [8.452, 3.619, 12.787], [1.97, 3.516, 8.443], [2.785, 3.878, 9.809], [10.328, 1.296, 8.62], [8.047, 4.34, 6.24], [5.416, 2.77, 9.146], [7.188, 3.207, 6.962], [5.518, 9.542, 5.933], [2.979, 1.933, 22.799], [-0.522, 0.462, 24.192], [8.859, 3.865, 18.675], [6.474, 1.932, 22.803], [4.724, 4.42, 24.569], [4.73, 6.861, 24.62], [8.122, 10.324, 16.407], [4.73, 9.669, 24.565], [8.266, 8.416, 18.422], [0.922, 7.969, 18.144], [9.595, 5.82, 19.044], [3.662, 7.796, 17.009], [2.618, 4.408, 18.369], [0.632, 1.637, 19.012], [-0.524, 4.46, 22.612], [-0.527, 7.184, 22.806], [-0.516, 9.711, 22.608], [2.136, 1.723, 17.435], [1.231, 9.666, 24.563], [2.67, 4.156, 20.327], [2.976, 4.461, 22.613], [6.701, 8.39, 20.119], [-0.524, 1.935, 22.806], [6.286, 4.814, 20.42], [8.023, 4.891, 16.884], [2.977, 7.181, 22.809], [8.224, 4.42, 24.567], [7.098, 2.96, 14.844], [6.481, 7.179, 22.8], [1.035, 5.96, 18.232], [8.04, 0.701, 18.29], [8.347, 7.651, 21.03], [1.231, 1.608, 24.615], [2.979, 0.462, 24.19], [6.325, 7.39, 14.521], [8.223, 6.864, 24.626], [3.035, 6.958, 18.89], [7.498, 8.993, 14.219], [6.64, 3.797, 18.781], [2.983, 9.706, 22.608], [6.477, 5.714, 24.196], [8.225, 3.05, 23.094], [1.176, 8.198, 20.975], [4.233, 9.13, 18.598], [1.172, 5.554, 20.429], [0.011, 9.005, 15.59], [6.476, 0.464, 24.194], [8.226, 8.3, 23.091], [1.444, 2.677, 20.712], [1.224, 4.416, 24.568], [8.231, 9.673, 24.559], [6.106, 6.548, 19.615], [6.574, 3.293, 16.771], [1.226, 8.297, 23.091], [10.03, 6.22, 16.703], [4.71, 8.495, 13.874], [3.289, 3.939, 13.963], [4.724, 1.613, 24.622], [4.726, 3.052, 23.094], [4.73, 8.298, 23.092], [1.22, 6.858, 24.621], [6.477, 9.71, 22.611], [-0.528, 5.712, 24.197], [3.277, 9.814, 14.159], [10.038, 0.105, 18.194], [1.228, 3.05, 23.092], [2.974, 5.712, 24.199], [0.257, 3.497, 18.227], [8.225, 1.612, 24.621], [6.478, 4.457, 22.612], [9.699, 5.991, 20.971], [4.611, 3.855, 20.888], [2.806, 2.881, 11.094], [5.258, 7.145, 16.25], [3.748, 9.941, 16.324], [3.04, 1.498, 14.691], [7.608, 0.487, 14.324], [4.385, 3.218, 16.565], [9.123, 2.003, 19.606], [6.687, 5.466, 13.947], [9.531, 8.634, 17.022], [5.712, 3.334, 12.753], [2.803, 8.695, 20.072], [4.087, 0.743, 17.84], [2.525, 3.447, 16.134], [3.807, 2.389, 12.938], [6.034, 1.366, 17.353], [8.292, 2.435, 17.244], [3.917, 0.534, 12.496], [4.751, 8.41, 20.984], [8.054, 7.068, 15.841], [4.204, 1.795, 19.283], [8.315, 4.478, 20.729], [6.73, 10.254, 19.471], [5.784, 0.563, 14.651], [2.336, 6.079, 16.418], [1.901, 6.843, 15.32], [2.18, 0.031, 19.42], [8.686, 6.006, 16.432], [1.425, 9.823, 13.237], [9.586, 0.656, 13.651]]}, "run_times": ["melt and quench of 2 cells with the learned potential PET-MAD, 64 runs (173 atoms): 2,401 to 6,276 s each on 4 vCPUs (AMD EPYC, Intel Xeon).", "r²SCAN relaxation, 126 runs (173 atoms): 574 to 7,458 s each on 16 vCPUs (AMD EPYC, Intel Xeon).", "HSE06 single point, 4 runs (173 atoms): 693 to 2,666 s each on 16 vCPUs (AMD EPYC, Intel Xeon)."]}